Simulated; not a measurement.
{"series": "Ions by the loss of Br from CHBrₙ, in the gas", "what_changes": "the number of Br ligands, n", "about": "These values are gathered from the members' own records, and the series may have further members that aren't given here. A pair of members is compared in the methods that have both. The methods disagree on it if two put it in opposite orders, each by more than any stated margin, and it's otherwise too close to tell if one is within that margin. Signs are counted likewise. A percentage is null where the mean size is within the margin. Agreement between methods doesn't show that they're right.", "quantities": [{"quantity": "the threshold at 0 K of dissociative attachment, with the electron on what is lost, in eV", "methods_and_checks": ["A threshold is the least energy that an electron has to bring for the parts at rest, with no barrier or resonance calculated, and a negative one means that the step gives out energy. Single points in PySCF, in a triple-zeta basis with diffuse functions (quadruple zeta for CCSD(T)), on ωB97X-D3(BJ) structures, with a shared spin–orbit shift and, unless the value is vertical, zero-point energy. A member may never have been made. Each ion has the lowest form that any start reached. Other isomers weren't searched for, and may lie lower. Thresholds of attachment aren't checked against measurements."], "members": [{"member": "e⁻ + CHBr → CH + Br⁻", "note": "The methods disagree on the spin of CHBr: the triplet is lower in PBE0-D3(BJ), by up to 0.05 eV. The relaxed CHBr is taken as the singlet in every method. In the reference determinant of CCSD(T), CHBr is a mixture of spins (⟨S²⟩ is 0.43, against 0.00 for a pure singlet), which makes CCSD(T) less sure.", "ωB97M-V": 0.08, "PBE0-D3(BJ)": 0.18, "r²SCAN-D4": 0.34, "B2GP-PLYP-D3(BJ)": 0.01, "CCSD(T)": 0.01}, {"member": "e⁻ + CHBr2 → CHBr + Br⁻", "note": "The methods disagree on the spin of CHBr: the triplet is lower in PBE0-D3(BJ), by up to 0.05 eV. The relaxed CHBr is taken as the singlet in every method. In the reference determinant of CCSD(T), CHBr is a mixture of spins (⟨S²⟩ is 0.43, against 0.00 for a pure singlet), which makes CCSD(T) less sure.", "ωB97M-V": -0.33, "PBE0-D3(BJ)": 0.02, "r²SCAN-D4": -0.17, "B2GP-PLYP-D3(BJ)": -0.19, "CCSD(T)": -0.32}, {"member": "e⁻ + CHBr3 → CHBr2 + Br⁻", "ωB97M-V": -0.74, "PBE0-D3(BJ)": -0.78, "r²SCAN-D4": -0.92, "B2GP-PLYP-D3(BJ)": -0.73, "CCSD(T)": -0.74}], "agreement": {"margin": 0.05, "all methods": {"on_each_member's_sign": {"agree": 1, "disagree": 0, "too_close_to_tell": 2}, "on_each_pair's_order": {"agree": 3, "disagree": 0}}, "PBE0-D3(BJ) against ωB97M-V": {"on_each_member's_sign": {"agree": 2, "disagree": 0, "too_close_to_tell": 1}, "on_each_pair's_order": {"agree": 3, "disagree": 0}, "mean_difference": 0.137, "mean_absolute_difference_as_percent_of_the_mean_size": 42.6, "mean_absolute_difference_in_changes_between_members_as_percent_of_their_mean_size": 47.6}, "r²SCAN-D4 against ωB97M-V": {"on_each_member's_sign": {"agree": 3, "disagree": 0}, "on_each_pair's_order": {"agree": 3, "disagree": 0}, "mean_difference": 0.08, "mean_absolute_difference_as_percent_of_the_mean_size": 52.2, "mean_absolute_difference_in_changes_between_members_as_percent_of_their_mean_size": 53.7}, "B2GP-PLYP-D3(BJ) against ωB97M-V": {"on_each_member's_sign": {"agree": 2, "disagree": 0, "too_close_to_tell": 1}, "on_each_pair's_order": {"agree": 3, "disagree": 0}, "mean_difference": 0.0267, "mean_absolute_difference_as_percent_of_the_mean_size": 19.1, "mean_absolute_difference_in_changes_between_members_as_percent_of_their_mean_size": 25.6}, "CCSD(T) against ωB97M-V": {"on_each_member's_sign": {"agree": 2, "disagree": 0, "too_close_to_tell": 1}, "on_each_pair's_order": {"agree": 3, "disagree": 0}, "mean_difference": -0.02, "mean_absolute_difference_as_percent_of_the_mean_size": 7.0, "mean_absolute_difference_in_changes_between_members_as_percent_of_their_mean_size": 9.8}}}, {"quantity": "the threshold at 0 K of dissociative ionisation, in eV", "methods_and_checks": ["A threshold is the least energy that an electron has to bring for the parts at rest, with no barrier or resonance calculated, and a negative one means that the step gives out energy. Single points in PySCF, in a triple-zeta basis with diffuse functions (quadruple zeta for CCSD(T)), on ωB97X-D3(BJ) structures, with a shared spin–orbit shift and, unless the value is vertical, zero-point energy. A member may never have been made. Each ion has the lowest form that any start reached. Other isomers weren't searched for, and may lie lower. The check that follows covers only the members that are marked as within it. On 16 measured thresholds of dissociative ionisation (of halomethanes, three hydrides and three carbonyls), ωB97M-V is off by a mean of 0.25 eV (2.1%), which passes the limit of 3% that was set beforehand, as do its trends."], "members": [{"member": "e⁻ + CHBr → CH⁺ + Br + 2 e⁻", "note": "It's within the check. The methods disagree on the spin of CHBr: the triplet is lower in PBE0-D3(BJ), by up to 0.05 eV. The relaxed CHBr is taken as the singlet in every method. In the reference determinant of CCSD(T), CHBr is a mixture of spins (⟨S²⟩ is 0.43, against 0.00 for a pure singlet), which makes CCSD(T) less sure.", "ωB97M-V": 13.98, "PBE0-D3(BJ)": 14.43, "r²SCAN-D4": 14.61, "B2GP-PLYP-D3(BJ)": 14.02, "CCSD(T)": 13.86}, {"member": "e⁻ + CHBr2 → CHBr⁺ + Br + 2 e⁻", "ωB97M-V": 11.9, "PBE0-D3(BJ)": 12.11, "r²SCAN-D4": 12.09, "B2GP-PLYP-D3(BJ)": 11.88, "CCSD(T)": 11.88}, {"member": "e⁻ + CHBr3 → CHBr2⁺ + Br + 2 e⁻", "note": "It's within the check.", "ωB97M-V": 10.54, "PBE0-D3(BJ)": 10.6, "r²SCAN-D4": 10.52, "B2GP-PLYP-D3(BJ)": 10.53, "CCSD(T)": 10.6}], "agreement": {"margin": 0.05, "all methods": {"on_each_member's_sign": {"agree": 3, "disagree": 0}, "on_each_pair's_order": {"agree": 3, "disagree": 0}}, "PBE0-D3(BJ) against ωB97M-V": {"on_each_member's_sign": {"agree": 3, "disagree": 0}, "on_each_pair's_order": {"agree": 3, "disagree": 0}, "mean_difference": 0.24, "mean_absolute_difference_as_percent_of_the_mean_size": 2.0, "mean_absolute_difference_in_changes_between_members_as_percent_of_their_mean_size": 11.3}, "r²SCAN-D4 against ωB97M-V": {"on_each_member's_sign": {"agree": 3, "disagree": 0}, "on_each_pair's_order": {"agree": 3, "disagree": 0}, "mean_difference": 0.267, "mean_absolute_difference_as_percent_of_the_mean_size": 2.3, "mean_absolute_difference_in_changes_between_members_as_percent_of_their_mean_size": 18.9}, "B2GP-PLYP-D3(BJ) against ωB97M-V": {"on_each_member's_sign": {"agree": 3, "disagree": 0}, "on_each_pair's_order": {"agree": 3, "disagree": 0}, "mean_difference": 0.00333, "mean_absolute_difference_as_percent_of_the_mean_size": 0.2, "mean_absolute_difference_in_changes_between_members_as_percent_of_their_mean_size": 1.7}, "CCSD(T) against ωB97M-V": {"on_each_member's_sign": {"agree": 3, "disagree": 0}, "on_each_pair's_order": {"agree": 3, "disagree": 0}, "mean_difference": -0.0267, "mean_absolute_difference_as_percent_of_the_mean_size": 0.5, "mean_absolute_difference_in_changes_between_members_as_percent_of_their_mean_size": 5.2}}}, {"quantity": "the threshold at 0 K of dissociative attachment, with the electron on what remains, in eV", "methods_and_checks": ["A threshold is the least energy that an electron has to bring for the parts at rest, with no barrier or resonance calculated, and a negative one means that the step gives out energy. Single points in PySCF, in a triple-zeta basis with diffuse functions (quadruple zeta for CCSD(T)), on ωB97X-D3(BJ) structures, with a shared spin–orbit shift and, unless the value is vertical, zero-point energy. A member may never have been made. Each ion has the lowest form that any start reached. Other isomers weren't searched for, and may lie lower. Thresholds of attachment aren't checked against measurements."], "members": [{"member": "e⁻ + CHBr → CH⁻ + Br", "note": "The methods disagree on the spin of CHBr: the triplet is lower in PBE0-D3(BJ), by up to 0.05 eV. The relaxed CHBr is taken as the singlet in every method. In the reference determinant of CCSD(T), CHBr is a mixture of spins (⟨S²⟩ is 0.43, against 0.00 for a pure singlet), which makes CCSD(T) less sure.", "ωB97M-V": 2.07, "PBE0-D3(BJ)": 2.05, "r²SCAN-D4": 2.14, "B2GP-PLYP-D3(BJ)": 2.05, "CCSD(T)": 2.07}, {"member": "e⁻ + CHBr2 → CHBr⁻ + Br", "ωB97M-V": 1.48, "PBE0-D3(BJ)": 1.69, "r²SCAN-D4": 1.63, "B2GP-PLYP-D3(BJ)": 1.56, "CCSD(T)": 1.47}, {"member": "e⁻ + CHBr3 → CHBr2⁻ + Br", "ωB97M-V": 0.8, "PBE0-D3(BJ)": 0.95, "r²SCAN-D4": 0.85, "B2GP-PLYP-D3(BJ)": 0.89, "CCSD(T)": 0.79}], "agreement": {"margin": 0.05, "all methods": {"on_each_member's_sign": {"agree": 3, "disagree": 0}, "on_each_pair's_order": {"agree": 3, "disagree": 0}}, "PBE0-D3(BJ) against ωB97M-V": {"on_each_member's_sign": {"agree": 3, "disagree": 0}, "on_each_pair's_order": {"agree": 3, "disagree": 0}, "mean_difference": 0.113, "mean_absolute_difference_as_percent_of_the_mean_size": 8.7, "mean_absolute_difference_in_changes_between_members_as_percent_of_their_mean_size": 18.1}, "r²SCAN-D4 against ωB97M-V": {"on_each_member's_sign": {"agree": 3, "disagree": 0}, "on_each_pair's_order": {"agree": 3, "disagree": 0}, "mean_difference": 0.09, "mean_absolute_difference_as_percent_of_the_mean_size": 6.2, "mean_absolute_difference_in_changes_between_members_as_percent_of_their_mean_size": 7.9}, "B2GP-PLYP-D3(BJ) against ωB97M-V": {"on_each_member's_sign": {"agree": 3, "disagree": 0}, "on_each_pair's_order": {"agree": 3, "disagree": 0}, "mean_difference": 0.05, "mean_absolute_difference_as_percent_of_the_mean_size": 4.4, "mean_absolute_difference_in_changes_between_members_as_percent_of_their_mean_size": 8.7}, "CCSD(T) against ωB97M-V": {"on_each_member's_sign": {"agree": 3, "disagree": 0}, "on_each_pair's_order": {"agree": 3, "disagree": 0}, "mean_difference": -0.00667, "mean_absolute_difference_as_percent_of_the_mean_size": 0.5, "mean_absolute_difference_in_changes_between_members_as_percent_of_their_mean_size": 0.8}}}]}